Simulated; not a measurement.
{"material": "Pt(001) on SnO₂(110) (rutile structure)", "family": "metal films on oxides and halides", "design": {"metal": "Pt(001)", "substrate": "SnO2(110)"}, "interface": "Pt(001) on SnO₂(110) (rutile structure)", "metal_structure": "fcc", "model": "A clean film on a clean face, at 0 K. It is strained to a common cell with at least six of its atoms to a layer, and never to a smaller one or a multiple of that, even where the two lattices match, so it usually meets the face at many different sites. The work of adhesion is the work to part them, or twice the metal's surface energy if that is less. The contact angle follows from it by the Young–Dupré equation.", "method": "r²SCAN+rVV10 with PAW at 450 eV, in the DFT code. The learned potential PET-MAD searched for the face's reconstruction and the film's placing, and DFT relaxed the lowest that it found, with the ceramic's lower half held and the film's outer layers rigid. There is no dipole correction. Each material's crystal and surface energy, and an insulator's band edges, were calculated once beforehand, and aren't among this design's timed runs.", "check_against_measurements": {"summary": "The work of adhesion was compared with published wetting, mostly read at second hand (Harding 1970, Ogino 1973, Li 1992, Gladkikh 2015, and others). Nearly all is of liquid drops, whose works were divided by 0.78, the median ratio of the liquids' measured tensions to the calculated surface energies. On 46 pairs, changes were 0.73 J/m² off, against 0.84 for predicting none, but changes of substrate alone were no better than predicting none, and Fe, Co and Ni on silica came out about 1 J/m² too low. So the least change is supported only for a change of metal. A single contact angle, fitted to all pairs, does better, at 0.60. Pairs that reacted in the laboratory were left out, though some are allowed here, such as Ti on MgO. The angle was not scored, and the height and the barrier are unchecked. Three pairs that were found later, on Y₂O₃ and BaTiO₃, were missed by 0.4 to 0.6 J/m², and leave those figures nearly as they are. Only 16 of the listed crystals were compared, so the rest are unchecked, as are films of Sb, Bi and compounds.", "properties": {"work of adhesion": {"bar": "missed, with an error in a change of 0.73 J/m² where at most 0.45 was allowed, and 73% of signs right where 80% were needed", "least_change_taken_as_resolved": "0.8 J/m²"}}, "failed": {"a work of adhesion's change between two substrates": "an error in a change of 0.68 J/m², against a bar of 0.45 and 0.60 for predicting no change"}}, "warnings": ["A barrier below about 1 eV may be no barrier at all, since r²SCAN's Fermi level stops near its own conduction edge, which lies up to 0.8 eV below HSE06's."], "work_of_adhesion_J_per_m2": 1.7, "work_to_part_J_per_m2": 1.7, "work_to_part_before_sides_relax_J_per_m2": 2.69, "work_to_part_by_PET_MAD_J_per_m2": 1.04, "given_back_as_sides_relax_J_per_m2": {"film": 0.27, "ceramic": 0.72}, "contact_angle_degrees": 109, "metal_surface_energy_J_per_m2": 2.5, "ceramic_surface_energy_mean_of_both_faces_J_per_m2": 1.61, "first_layer_above_highest_ceramic_atom_angstrom": 1.57, "first_layer_to_nearest_ceramic_atom": {"Pt–O": {"least_angstrom": 2.02, "mean_angstrom": 2.56, "film_atoms": 11, "film_atoms_near_the_least": 6, "near_means_within_angstrom": 0.35}, "Pt–Sn": {"least_angstrom": 2.72, "mean_angstrom": 3.18, "film_atoms": 11, "film_atoms_near_the_least": 4, "near_means_within_angstrom": 0.35}}, "in_the_top_angstrom_of_a_cell_of_the_bare_face": "1 O", "area_angstrom2": 85.8, "film_principal_strains": [0.0402, -0.0264], "angle_as_laid_between_film_shortest_in_plane_bond_and_face_shortest_repeat_degrees": 25.0, "k_mesh": [4, 2, 1], "electron_barrier_with_HSE06_edges_eV": 0.23, "ceramic_HSE06_gap_on_its_mesh_eV": 2.92, "barrier_range_over_the_middle_atoms_eV": 0.86, "barrier_definition": "The bulk's HSE06 conduction edge, lined up on the electrostatic potential at the slab's middle atoms, less the slab's r²SCAN+rVV10 Fermi level. The range is the span of those atoms' line-ups. That span is between single sites of a thin, relaxed slab, and isn't the mean's error. In 173 test designs the innermost atoms alone moved the mean by at most about 0.25 eV.", "bulk_HSE06_and_r2SCAN_edges_seconds_on_16_CPUs": 33, "structure_relaxed_by_PET_MAD": {"cell_angstrom": [[0.0, -6.395, 0.0], [13.424, -3.197, 0.0], [0.0, 0.0, 27.903]], "elements": ["O", "O", "O", "O", "Sn", "Sn", "Sn", "Sn", "Sn", "Sn", "Sn", "Sn", "O", "O", "O", "O", "O", "O", "O", "O", "O", "O", "O", "O", "O", "O", "O", "O", "Sn", "Sn", "Sn", "Sn", "Sn", "Sn", "Sn", "Sn", "O", "O", "O", "O", "O", "O", "O", "O", "O", "O", "O", "O", "O", "O", "O", "O", "Sn", "Sn", "Sn", "Sn", "Sn", "Sn", "Sn", "Sn", "O", "O", "O", "O", "O", "O", "O", "O", "O", "O", "O", "O", "Pt", "Pt", "Pt", "Pt", "Pt", "Pt", "Pt", "Pt", "Pt", "Pt", "Pt", "Pt", "Pt", "Pt", "Pt", "Pt", "Pt", "Pt", "Pt", "Pt", "Pt", "Pt", "Pt", "Pt", "Pt", "Pt", "Pt", "Pt", "Pt", "Pt", "Pt", "Pt", "Pt", "Pt", "Pt", "Pt", "Pt", "Pt", "Pt", "Pt", "Pt", "Pt", "Pt", "Pt"], "positions_angstrom": [[3.355, -6.395, 5.5], [3.355, -3.197, 5.5], [10.067, -6.395, 5.5], [10.067, -3.197, 5.5], [6.712, -6.395, 6.886], [6.712, -3.198, 6.886], [13.423, -6.395, 6.886], [13.423, -3.198, 6.886], [3.356, -4.796, 6.672], [3.356, -1.599, 6.672], [10.068, -4.796, 6.672], [10.068, -7.994, 6.672], [1.244, -4.796, 6.657], [1.244, -1.599, 6.657], [7.956, -4.796, 6.657], [7.956, -7.994, 6.657], [5.467, -4.796, 6.657], [5.467, -1.599, 6.657], [12.179, -4.796, 6.657], [12.179, -7.994, 6.657], [3.356, -6.395, 8.12], [3.356, -3.198, 8.12], [10.068, -6.395, 8.12], [10.068, -3.198, 8.12], [6.712, -6.395, 8.879], [6.712, -3.197, 8.879], [13.423, -6.395, 8.879], [13.423, -3.197, 8.879], [3.356, -6.395, 10.178], [3.356, -3.197, 10.178], [10.068, -6.395, 10.178], [10.068, -3.197, 10.178], [6.712, -4.796, 10.178], [6.712, -1.599, 10.178], [0.0, -1.599, 10.178], [0.0, -4.796, 10.178], [4.66, -4.796, 10.178], [4.66, -1.599, 10.178], [11.371, -4.796, 10.178], [11.371, -7.994, 10.178], [2.052, -4.796, 10.178], [2.052, -1.599, 10.178], [8.764, -4.796, 10.178], [8.764, -7.994, 10.178], [6.722, -6.403, 11.526], [6.682, -3.201, 11.522], [-0.049, -3.189, 11.517], [-0.01, -0.009, 11.501], [3.386, -6.398, 12.23], [3.452, -3.165, 12.206], [10.1, -6.372, 12.216], [10.112, -3.187, 12.221], [6.792, -6.408, 13.62], [6.683, -3.23, 13.611], [13.426, -6.409, 13.612], [13.511, -3.191, 13.576], [3.349, -4.766, 13.451], [3.37, -1.577, 13.5], [10.104, -4.757, 13.493], [10.082, -7.974, 13.47], [1.327, -4.765, 13.314], [1.332, -1.633, 13.449], [8.055, -4.771, 13.48], [8.03, -8.055, 13.492], [5.396, -4.868, 13.531], [5.417, -1.576, 13.632], [12.156, -4.754, 13.628], [12.133, -8.044, 13.543], [3.109, -6.302, 14.86], [3.346, -3.179, 14.757], [10.124, -6.361, 14.74], [10.048, -3.115, 14.864], [5.155, -8.121, 16.66], [4.096, -5.594, 16.589], [2.58, -9.133, 16.59], [8.7, -9.322, 16.498], [7.368, -6.685, 16.309], [6.371, -10.519, 16.28], [12.456, -11.072, 16.619], [11.336, -8.498, 16.621], [9.912, -12.143, 16.649], [14.623, -9.629, 16.178], [13.619, -13.472, 16.261], [4.532, -10.096, 18.46], [3.257, -7.403, 18.513], [2.078, -4.802, 18.421], [8.152, -11.458, 18.472], [7.015, -8.895, 18.439], [5.768, -6.25, 18.523], [11.874, -13.019, 18.48], [10.604, -10.369, 18.519], [9.384, -7.676, 18.52], [14.306, -11.816, 18.482], [13.135, -9.192, 18.455], [5.141, -8.184, 20.44], [3.92, -5.568, 20.44], [2.7, -9.347, 20.44], [8.802, -9.638, 20.44], [7.581, -7.021, 20.44], [6.361, -10.8, 20.44], [12.463, -11.091, 20.44], [11.242, -8.475, 20.44], [10.022, -12.254, 20.44], [14.903, -9.928, 20.44], [13.683, -13.707, 20.44], [4.53, -10.074, 22.403], [3.31, -7.458, 22.403], [2.09, -4.841, 22.403], [8.191, -11.527, 22.403], [6.971, -8.911, 22.403], [5.751, -6.295, 22.403], [11.852, -12.98, 22.403], [10.632, -10.364, 22.403], [9.412, -7.748, 22.403], [14.293, -11.818, 22.403], [13.073, -9.202, 22.403]]}, "structure_relaxed_by_DFT": {"cell_angstrom": [[0.0, -6.395, 0.0], [13.424, -3.197, 0.0], [0.0, 0.0, 27.903]], "elements": ["O", "O", "O", "O", "Sn", "Sn", "Sn", "Sn", "Sn", "Sn", "Sn", "Sn", "O", "O", "O", "O", "O", "O", "O", "O", "O", "O", "O", "O", "O", "O", "O", "O", "Sn", "Sn", "Sn", "Sn", "Sn", "Sn", "Sn", "Sn", "O", "O", "O", "O", "O", "O", "O", "O", "O", "O", "O", "O", "O", "O", "O", "O", "Sn", "Sn", "Sn", "Sn", "Sn", "Sn", "Sn", "Sn", "O", "O", "O", "O", "O", "O", "O", "O", "O", "O", "O", "O", "Pt", "Pt", "Pt", "Pt", "Pt", "Pt", "Pt", "Pt", "Pt", "Pt", "Pt", "Pt", "Pt", "Pt", "Pt", "Pt", "Pt", "Pt", "Pt", "Pt", "Pt", "Pt", "Pt", "Pt", "Pt", "Pt", "Pt", "Pt", "Pt", "Pt", "Pt", "Pt", "Pt", "Pt", "Pt", "Pt", "Pt", "Pt", "Pt", "Pt", "Pt", "Pt", "Pt", "Pt"], "positions_angstrom": [[3.355, -6.395, 5.5], [3.355, -3.197, 5.5], [10.067, -6.395, 5.5], [10.067, -3.197, 5.5], [6.712, -6.395, 6.886], [6.712, -3.198, 6.886], [13.423, -6.395, 6.886], [13.423, -3.198, 6.886], [3.356, -4.796, 6.672], [3.356, -1.599, 6.672], [10.068, -4.796, 6.672], [10.068, -7.994, 6.672], [1.244, -4.796, 6.657], [1.244, -1.599, 6.657], [7.956, -4.796, 6.657], [7.956, -7.994, 6.657], [5.467, -4.796, 6.657], [5.467, -1.599, 6.657], [12.179, -4.796, 6.657], [12.179, -7.994, 6.657], [3.356, -6.395, 8.12], [3.356, -3.198, 8.12], [10.068, -6.395, 8.12], [10.068, -3.198, 8.12], [6.712, -6.395, 8.879], [6.712, -3.197, 8.879], [13.423, -6.395, 8.879], [13.423, -3.197, 8.879], [3.356, -6.395, 10.178], [3.356, -3.197, 10.178], [10.068, -6.395, 10.178], [10.068, -3.197, 10.178], [6.712, -4.796, 10.178], [6.712, -1.599, 10.178], [0.0, -1.599, 10.178], [0.0, -4.796, 10.178], [4.66, -4.796, 10.178], [4.66, -1.599, 10.178], [11.371, -4.796, 10.178], [11.371, -7.994, 10.178], [2.052, -4.796, 10.178], [2.052, -1.599, 10.178], [8.764, -4.796, 10.178], [8.764, -7.994, 10.178], [6.726, -6.403, 11.514], [6.683, -3.2, 11.514], [-0.049, -3.19, 11.499], [-0.01, -0.009, 11.481], [3.406, -6.405, 12.213], [3.459, -3.169, 12.184], [10.099, -6.36, 12.194], [10.112, -3.19, 12.209], [6.796, -6.408, 13.634], [6.693, -3.236, 13.628], [13.437, -6.416, 13.619], [13.516, -3.192, 13.562], [3.353, -4.769, 13.43], [3.37, -1.586, 13.482], [10.117, -4.753, 13.49], [10.087, -7.964, 13.438], [1.336, -4.774, 13.282], [1.337, -1.637, 13.402], [8.073, -4.774, 13.485], [8.039, -8.054, 13.458], [5.4, -4.87, 13.511], [5.416, -1.58, 13.653], [12.161, -4.755, 13.608], [12.136, -8.044, 13.512], [3.074, -6.315, 14.824], [3.352, -3.19, 14.725], [10.167, -6.371, 14.709], [10.092, -3.081, 14.858], [5.167, -8.146, 16.601], [4.105, -5.632, 16.524], [2.542, -9.082, 16.532], [8.646, -9.337, 16.433], [7.442, -6.786, 16.306], [6.36, -10.604, 16.297], [12.462, -11.1, 16.56], [11.326, -8.55, 16.526], [9.909, -12.106, 16.602], [14.651, -9.68, 16.118], [13.624, -13.512, 16.238], [4.517, -10.08, 18.375], [3.263, -7.395, 18.435], [2.084, -4.815, 18.312], [8.148, -11.456, 18.409], [7.005, -8.887, 18.407], [5.764, -6.242, 18.455], [11.859, -13.029, 18.385], [10.622, -10.356, 18.444], [9.383, -7.68, 18.415], [14.296, -11.816, 18.443], [13.142, -9.169, 18.366], [5.14, -8.173, 20.324], [3.92, -5.557, 20.324], [2.7, -9.336, 20.324], [8.801, -9.626, 20.324], [7.581, -7.01, 20.324], [6.361, -10.789, 20.324], [12.462, -11.08, 20.324], [11.242, -8.464, 20.324], [10.022, -12.242, 20.324], [14.903, -9.917, 20.324], [13.683, -13.696, 20.324], [4.53, -10.062, 22.287], [3.31, -7.446, 22.287], [2.09, -4.83, 22.287], [8.191, -11.516, 22.287], [6.971, -8.9, 22.287], [5.751, -6.284, 22.287], [11.852, -12.969, 22.287], [10.632, -10.353, 22.287], [9.412, -7.737, 22.287], [14.293, -11.806, 22.287], [13.072, -9.19, 22.287]]}, "run_times": ["search of a film's placings with PET-MAD (116 atoms): 104 s on 16 vCPUs (AMD EPYC).", "r²SCAN+rVV10 relaxation of a slab, 5 runs (44 to 116 atoms): 52 to 633 s each on 16 vCPUs (Intel Xeon).", "r²SCAN+rVV10 levels of a slab (116 atoms): 91 s on 16 vCPUs (AMD EPYC)."]}